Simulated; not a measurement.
{"formula": "MgSnP2", "space_group": "I-42d", "property": "vacancy", "of": {"defect": "P vacancy", "charge": 0}, "method": {"name": "r²SCAN supercell, relaxed in a fixed cell", "program": "dft", "known_error": "In 25 pure metals the vacancy's energy was 0.3 eV from the measured one on average and up to 1.1 eV off, and five vacancies other than O's in compounds with a gap were 0.2 to 1.1 eV too low; no alloy or metallic compound was checked, and of magnetic compounds only two oxides, whose O vacancies were 0.3 and 0.9 eV too high."}, "notes": ["It is in a supercell of 64 atoms that repeats every 11.8 Å.", "In the compound the chemical potential of P is at most its element's, and wherever it is lower, the vacancy costs less by as much.", "Only the neutral defect was calculated, though in a crystal with a gap a charged one may cost less.", "The values leave out spin–orbit coupling.", "The remaining notes are on the crystal's structure and ground state.", "The gap in r²SCAN is typically 20 to 30% too narrow, by our tests."], "structure": {"cell": {"a": 5.901, "c": 11.496}, "sites": [["Mg", "4a", 0, 0, 0], ["Sn", "4b", 0, 0, 0.5], ["P", "8d", 0.2537, 0.25, 0.125]], "relaxed_in": "r²SCAN", "starting_structure": "a calculated one from the Materials Project"}, "values": {"formation_energy_with_its_atom_put_in_its_element_eV": 2.14, "the_same_with_no_atom_moved_eV": 2.5, "element_as": "black P (space group Cmce; measured enthalpies usually start from red P or else from white P, which lies higher)", "change_of_net_moment_muB": 1.0}, "ground_state": {"method": "r²SCAN", "program": "dft", "energy_above_hull_meV_per_atom": 0, "magnetic_order": "none"}, "notes_on_the_results": {"notes": ["Relaxing moves the nearest atoms: 2 Sn by 0.28 Å inwards; 2 Mg by 0.18 Å outwards.", "The crystal's gap in r²SCAN is 1.76 eV, and the vacancy leaves 1.0 electrons in it, about 0.5 eV above the valence band, and 1.0 empty states in it, about 1.0 eV above the valence band.", "A learned potential (PET-OMat) gave DFT its first guess, and found no other low minimum by pushing the atoms around this vacancy."]}, "run_times": {"this_property": ["The learned potential PET-OMat, relaxations of a supercell with a vacancy (63 atoms, 1 defect position): 35 s on 16 vCPUs (AMD EPYC).", "r²SCAN relaxation in a fixed cell, 3 runs (9 k-points): from 35 s (64 atoms, 4 steps) to 90 s (63 atoms, spin-polarised, 6 steps) on 16 vCPUs (AMD EPYC), summing to 2.7 min.", "r²SCAN single point, 4 runs (63 atoms, spin-polarised): from 53 s (9 k-points) to 67 s (16 k-points) on 16 vCPUs (AMD EPYC), summing to 3.9 min.", "r²SCAN single point, 2 runs (8 atoms): 9 s (72 k-points) and 10 s (128 k-points) on 4 vCPUs (AMD EPYC).", "Together these used 1.9 vCPU-hours.", "Its runs, timed or not, include those on the perfect crystal, but not any shared ones behind its element's energy."]}}